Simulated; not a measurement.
{"formula": "Pd8AgBi2", "space_group": "Immm", "property": "relaxed structure and formation energy", "method": {"name": "r²SCAN", "program": "dft", "known_error": "On alloys and other crystals with few anions or none in our tests, it missed measured formation enthalpies by 0.05 eV per atom and volumes by 1.5% on average. Its competing phases and elements may have used any of our builds. Put on one zero, their energies agreed within 0.13 meV per atom in nine of ten, but about one magnetic run in fifty ended in another state."}, "notes": ["A learned potential took the relaxation's first steps, and DFT finished it. No distortion of lower symmetry was looked for, except any that an order of spins or orbitals brings, so the crystal may be unstable against one.", "The values with spin–orbit coupling rest on a further run, with no atom moved. All the others leave it out. In our tests on four compounds of Pb, formation energies lay 0.12 eV per atom below measured enthalpies on average without the coupling, and 0.03 below with it.", "The hull is built from a list of measured and predicted phases of these elements, in the same method. Most of those were relaxed by a learned potential and then loosely by DFT, which in a few left the potential's cell as it was.", "In our tests the cohesive energies of 22 transition metals missed by 0.4 eV per atom on average, and a compound carries its elements' errors in proportion.", "Without spin–orbit coupling, which lowers free atoms of Tl, Pb, Bi and Po, the cohesive energy is too high.", "The states at the Fermi level are averaged over about 0.1 eV.", "A label such as Pd1 counts that element's sites, in the structure's order.", "The formation energy is relative to fcc Pd (ferromagnetic in r²SCAN, unlike the real metal; the moments lower that metal by about 10 meV per Pd atom), fcc Ag and rhombohedral Bi.", "Our list of phases has no other structure of this formula, so none was compared."], "structure": {"cell": {"a": 4.092, "b": 7.829, "c": 11.981}, "sites": [["Pd", "4g", 0, 0.2537, 0], ["Pd", "4i", 0, 0, 0.1629], ["Pd", "8l", 0, 0.2456, 0.3375], ["Ag", "2b", 0, 0.5, 0.5], ["Bi", "4j", 0.5, 0, 0.3352]], "relaxed_in": "r²SCAN", "before_relaxation": {"source": "a calculated one from the Alexandria database", "space_group": "Immm", "cell": {"a": 4.102, "b": 7.986, "c": 12.073}, "sites": [["Pd", "4g", 0, 0.2518, 0], ["Pd", "4i", 0, 0, 0.1644], ["Pd", "8l", 0, 0.2467, 0.3369], ["Ag", "2b", 0, 0.5, 0.5], ["Bi", "4j", 0.5, 0, 0.3374]]}}, "values": {"formation_energy_eV_per_atom": -0.18, "energy_above_hull_meV_per_atom": 22, "cohesive_energy_eV_per_atom": 3.84, "band_gap_eV": 0.0, "states_at_fermi_level_per_eV_per_atom": 0.41, "unenhanced_sommerfeld_coefficient_mJ_per_K2_per_mol_of_atoms": 0.97, "density_g_per_cm3": 11.91, "volume_Å3_per_atom": 17.45, "magnetic_order": "none", "formation_energy_with_spin_orbit_eV_per_atom": -0.141, "band_gap_with_spin_orbit_eV": 0.0, "states_at_fermi_level_with_spin_orbit_per_eV_per_atom": 0.43, "dimensions_of_bonding": 3, "is_polar": false, "nearest_neighbours_Å": {"Pd–Bi": 2.76, "Pd–Pd": 2.78, "Pd–Ag": 2.79}, "neighbours": {"Pd1": "2 Bi at 2.76 Å, 6 Pd (2 at 2.78 and 4 at 2.82 Å) and 2 Ag at 2.85 Å", "Pd2": "8 Pd (2 at 2.78, 2 at 2.84 and 4 at 2.86 Å), 2 Ag at 2.83 Å and 2 Bi at 2.91 Å [cuboctahedron]", "Pd3": "1 Ag at 2.79 Å, 3 Bi (2 at 2.81 and 1 at 2.87 Å) and 7 Pd at 2.82 to 2.93 Å", "Ag": "12 Pd (4 at 2.79, 4 at 2.83 and 4 at 2.85 Å) [cuboctahedron]", "Bi": "10 Pd at 2.76 to 2.91 Å"}, "shortest_distances_of_other_pairs_Å": {"Bi–Bi": 3.95}, "lowest_mixture_of_other_formulas": [{"formula": "Pd3Bi", "space_group": "Pmma", "share_of_atoms": 0.364, "formation_energy_eV_per_atom": -0.239, "structure_is_from": "the Materials Project"}, {"formula": "Pd5Ag2Bi", "space_group": "I4/mmm", "share_of_atoms": 0.364, "formation_energy_eV_per_atom": -0.169, "structure_is_from": "Alexandria"}, {"formula": "Pd5Bi", "space_group": "C2/m", "share_of_atoms": 0.273, "formation_energy_eV_per_atom": -0.195, "structure_is_from": "Alexandria"}], "energy_above_that_mixture_meV_per_atom": 22}, "notes_on_the_results": {"notes": ["No lower state came from starting with parallel spins."]}, "run_times": {"relaxation_and_ground_state": ["The learned potential PET-MAD, first guess at the structure, which DFT may not use (11 atoms): 18 s on 4 vCPUs (AMD EPYC).", "r²SCAN single point, 4 runs (11 atoms): from 10 s (189 k-points, light settings) to 37 s (189 k-points, spin-polarised, light settings) on 4 vCPUs, summing to 94 s.", "r²SCAN single point (11 atoms, 540 k-points): 18 s on 16 vCPUs (Intel Xeon).", "r²SCAN relaxation, 2 runs (11 atoms, 5 steps): 13 s (189 k-points) and 27 s (540 k-points) on 16 vCPUs (AMD EPYC).", "r²SCAN single point with band energies (11 atoms, 288 k-points, bands at 193 k-points): 15 s on 16 vCPUs (AMD EPYC).", "r²SCAN single point with density of states (11 atoms, 128 k-points, 1,024-point k-mesh for the density of states): 13 s on 16 vCPUs (AMD EPYC).", "r²SCAN+SOC single point with density of states (11 atoms, 128 k-points, 1,024-point k-mesh for the density of states): 35 s on 16 vCPUs (AMD EPYC).", "Together these used 40 vCPU-minutes."]}}